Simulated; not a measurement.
{"formula": "C15H13Br2MnN3", "space_group": "P-1", "property": "band gap", "method": {"name": "HSE06, without phonons or spin–orbit coupling", "program": "dft", "known_error": "We have no test on such magnets, and in our tests on 44 magnetic insulators of 3d metals HSE06 missed the measured gap by 0.7 eV on average."}, "notes": ["Excitations within a partly filled d shell can absorb light far below this gap.", "Coordinates of k are in the reciprocal axes of the conventional cell.", "The remaining notes are on the crystal's structure and ground state.", "r²SCAN+rVV10 can choose the wrong magnetic order, or give one to a crystal that really has none."], "values": {"band_gap_eV": 3.06, "gap_type": "indirect, but nearly direct", "valence_top_at": "Γ", "conduction_bottom_at": "zone-boundary point k = (0, 0, 0.5)", "least_direct_gap_eV": 3.09, "least_direct_gap_at": "zone-boundary point k = (0, 0, 0.5)"}, "structure": {"cell": {"a": 8.802, "b": 9.824, "c": 9.744, "alpha": 103.35, "beta": 109.67, "gamma": 97.33}, "sites": [["N", "2i", 0.0209, 0.0049, 0.2181], ["N", "2i", 0.0211, 0.2905, 0.2805], ["N", "2i", 0.329, 0.2579, 0.4554], ["H", "2i", 0.0131, 0.0992, 0.7853], ["H", "2i", 0.0179, 0.6194, 0.6814], ["H", "2i", 0.0364, 0.406, 0.0605], ["H", "2i", 0.124, 0.0148, 0.1921], ["H", "2i", 0.2456, 0.1637, 0.0258], ["H", "2i", 0.2441, 0.6467, 0.905], ["H", "2i", 0.259, 0.7075, 0.3876], ["H", "2i", 0.2865, 0.4918, 0.0155], ["H", "2i", 0.267, 0.5931, 0.5923], ["H", "2i", 0.4782, 0.0796, 0.1862], ["H", "2i", 0.436, 0.5193, 0.8122], ["H", "2i", 0.48, 0.822, 0.1254], ["H", "2i", 0.4752, 0.1947, 0.6307], ["Mn", "2i", 0.0874, 0.1617, 0.4597], ["C", "2i", 0.1107, 0.9525, 0.8838], ["C", "2i", 0.1121, 0.8066, 0.8508], ["C", "2i", 0.1564, 0.3979, 0.1342], ["C", "2i", 0.1666, 0.3374, 0.2502], ["C", "2i", 0.2434, 0.0501, 0.0045], ["C", "2i", 0.2444, 0.76, 0.9375], ["C", "2i", 0.2992, 0.4477, 0.1096], ["C", "2i", 0.3218, 0.3227, 0.3447], ["C", "2i", 0.3741, 0.003, 0.0934], ["C", "2i", 0.375, 0.8577, 0.0596], ["C", "2i", 0.3751, 0.6977, 0.4659], ["C", "2i", 0.3796, 0.6353, 0.5788], ["C", "2i", 0.4521, 0.4385, 0.2022], ["C", "2i", 0.4668, 0.3759, 0.3213], ["C", "2i", 0.4756, 0.2488, 0.5455], ["Br", "2i", 0.0894, 0.3675, 0.6839], ["Br", "2i", 0.2197, 0.9787, 0.5897]], "relaxed_in": "r²SCAN+rVV10", "starting_structure": "a measured one from the Crystallography Open Database"}, "ground_state": {"method": "r²SCAN+rVV10", "program": "dft", "energy_above_hull_meV_per_atom": 176, "band_gap_eV": 1.77, "magnetic_order": "antiferromagnetic"}, "run_times": {"this_property": ["HSE06 single point with band energies (68 atoms, 8 k-points, bands at 5 k-points, spin-polarised): 2.6 min on 32 vCPUs (Intel Xeon)."]}}